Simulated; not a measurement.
{"formula": "Bi10O12(SeO4)3", "space_group": "C2", "property": "point defect", "of": {"defect": "O vacancy", "site": ["O", "4c", 0.2235, 0.2758, 0.3129]}, "method": {"name": "r²SCAN supercell at one k-point, searched from several starting structures in PBEsol, corrected for its size, and set against HSE06's band edges", "program": "VASP 6.6.1, with our DFT code for the band edges and the permittivity, and pydefect 0.10.1 for the correction", "known_error": "Seven anion vacancies' levels were 0.6 eV from measured ones on average; formation energies were 0.5 eV off for Schottky and Frenkel pairs, nearly all in halides, and a like calculation of neutral oxygen vacancies was 0.8 eV off."}, "notes": ["In such a compound of Bi, HSE06's gap may be too wide as well as too narrow, and the levels' depths err with it. The edges' error also passes into the formation energies of charged states, and of those with a shallow or localised carrier.", "The remaining notes are on the crystal's structure and ground state.", "With spin–orbit coupling a gap in r²SCAN is usually too narrow, so it needn't be nearer the real one than the gap without."], "caution": "Some of these results are doubtful; see the notes after them.", "structure": {"cell": {"a": 23.791, "b": 5.706, "c": 8.502, "beta": 97}, "sites": [["Bi", "4c", 0.0347, 0, 0.3156], ["Bi", "4c", 0.077, 0.4985, 0.5877], ["Bi", "4c", 0.1463, 0.4959, 0.2398], ["Bi", "4c", 0.1933, 0.9236, 0.5443], ["Bi", "4c", 0.2412, 0.4961, 0.8152], ["Se", "2a", 0, 0.4875, 0], ["Se", "4c", 0.1304, 0.9728, 0.9177], ["O", "2b", 0, 0.2064, 0.5], ["O", "2b", 0, 0.7231, 0.5], ["O", "4c", 0.0201, 0.3278, 0.8553], ["O", "4c", 0.0526, 0.6543, 0.079], ["O", "4c", 0.0798, 0.9031, 0.7759], ["O", "4c", 0.1007, 0.274, 0.3942], ["O", "4c", 0.1077, 0.7578, 0.4154], ["O", "4c", 0.1127, 0.0972, 0.0794], ["O", "4c", 0.1686, 0.7366, 0.9735], ["O", "4c", 0.1739, 0.1518, 0.8371], ["O", "4c", 0.1771, 0.5726, 0.6336], ["O", "4c", 0.2207, 0.7593, 0.3395], ["O", "4c", 0.2235, 0.2758, 0.3129]], "relaxed_in": "r²SCAN", "starting_structure": "a guess, made by putting other elements into another crystal's structure, and relaxing or resizing it with learned potentials"}, "values": {"host_band_gap_eV": 3.91, "stable_charges": null, "transition_levels": [{"charges": "+2/+1", "above_valence_band_eV": null, "below_conduction_band_eV": null}], "formation_energy_with_fermi_level_at_valence_band_top_eV": {"+2": -2.26, "+1": null}, "formation_energy_with_fermi_level_in_mid_gap_eV": 1.65, "growth_for_these_energies": {"chemical_potentials_from_elements_at_0_K_eV": {"O": -0.62}, "in_equilibrium_with": ["solid Bi₁₄O₂₀(SeO₄) (structure by analogy)", "solid Bi₂O₂(SeO₃) from the Materials Project"]}}, "ground_state": {"method": "r²SCAN", "program": "our DFT code", "energy_above_hull_meV_per_atom": 0, "magnetic_order": "none"}, "notes_on_the_results": {"notes": ["Charges from +2 to 0 were calculated, in a supercell of 74 atoms whose images lie 10.2 Å apart. There, at one mean-value k-point, away from Γ, VASP relaxed eight defect structures with PBEsol, and then, with r²SCAN, the best at each charge that the defect held. A relaxation stops, often at its first step in the second functional, once it is predicted to gain under 4 meV more in the first or 8 meV in the second, and that gain is counted. One that runs out of steps may have up to 50 meV left. The size correction (after Kumagai and Oba) uses a static permittivity of 20 to 44 by axis. Of three sites it is on the one that is lowest at a charge of +2, by 0.70 and 1.18 eV in PBEsol. Its other charges were started only there, and on another site its levels may differ. Of the 13 sites that O has, only three were calculated.", "Aligned by the mean electrostatic potential, HSE06's valence-band top lies 0.51 eV below r²SCAN's, and its conduction-band bottom 0.29 eV above r²SCAN's, whose gap is 3.10 eV with the supercell's settings. These values leave out spin–orbit coupling, which narrows the ground state's gap by 0.28 eV. Unless it is said below, a deep level stays put while those edges move, so its depth changes by that edge's shift.", "The level (+2/+1) isn't settled: at a charge of +1, the search for a trapped electron found only one that has at most a quarter of its orbital on any one atom, and whose depth this method can't give. Such a carrier can still be a small polaron that one atom shares with its neighbours. By r²SCAN or r²SCAN+rVV10, with the self-interaction taken out, most that we examined had over two thirds of their orbital on seven atoms. Whatever that state's energy, the charges +2 and 0 cross 2.64 eV above the valence-band top and 1.27 eV below the conduction-band bottom.", "At a charge of +2, its 3 nearest Bi (at first 2.16 to 2.35 Å away) move about 0.3 Å outwards, and its nearest O (at first 2.62 Å away) moves about 0.35 Å inwards. At a charge of 0, its 3 nearest Bi (at first 2.16 to 2.35 Å away) move by up to 0.4 Å outwards and 0.3 Å inwards, and its nearest O (at first 2.62 Å away) moves about 0.2 Å inwards.", "By these energies the crystal can't form from O₂ at 1000 K and 1 bar (−1.10 eV for O), so the growth that needs the least of that gas is taken, whether or not it is the best.", "No run was made at a negative charge, since the search stops where PBEsol shows no level of the defect's own for more electrons, so such a state isn't ruled out.", "These further numbers aren't settled. A state at a charge of +1 isn't counted, since a carrier might trap itself more deeply. If it is counted, then by r²SCAN's own states, at +2, +1 and 0, the metastable (+2/+1) lies 1.27 eV below the conduction-band bottom. At a charge of +1 the search for a trapped electron found one that is bound by 1.60 eV, but only 25% of it lies on its leading atom. The distortion that traps the electron costs 1.58 eV, so that its light would peak at 0.73 eV.", "Whether a charge more negative than +1 is stable isn't known, since that turns on an energy that this method can't give.", "These numbers aren't settled, and are only for information. The charges that came out stable are +2 and 0. With the Fermi level at the valence-band top, the formation energy came out at 1.60 eV or less at a charge of +1 and 3.03 eV at 0. A bound isn't a run's energy, but that of the next charge with a weakly bound carrier added. Counted from the valence-band top, the runs put the level (+2/0) at 2.64 eV.", "With the Fermi level less than 1.13 eV above the valence-band top its energy is below zero, so it would form until it had pushed the Fermi level back.", "The remaining notes are on the crystal's structure and ground state.", "The ground state's band edges weren't searched for again with spin–orbit coupling, so its gap with that may be too wide.", "Without spin–orbit coupling, a wide gap in r²SCAN of an oxide of Bi is typically within about 10% of the measured edge of absorption."]}, "run_times": {"this_property": ["Our DFT code, r²SCAN single point, 2 runs (37 atoms): 15 s (25 k-points) and 37 s (80 k-points) on 16 vCPUs (AMD EPYC).", "Our DFT code, HSE06 single point with band energies (37 atoms, 15 k-points, bands at 6 k-points): 19 min on 16 vCPUs (Intel Xeon).", "Our DFT code, r²SCAN single point with band energies (37 atoms, 36 k-points, bands at 4 k-points): 30 s on 16 vCPUs (Intel Xeon).", "Our DFT code, r²SCAN DFPT Γ-point phonons, permittivity and Born charges with their ground state (37 atoms, 25 k-points, further k-points of its own for the field's response): 4.6 min on 16 vCPUs (AMD EPYC).", "Our DFT code, r²SCAN DFPT Γ-point phonons with their ground state (37 atoms, 80 k-points): 14 min on 16 vCPUs (AMD EPYC).", "pydefect, finite-size charge corrections, 15 runs: 2 to 5 s each on 4 vCPUs (AMD EPYC), summing to 45 s.", "Its runs, timed or not, include those on the perfect crystal, and any on an element, but not those behind its hull of competing phases."]}}